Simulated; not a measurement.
{"formula": "La5Cu4GaAl15", "space_group": "I4mm", "property": "electric field gradients and quadrupole couplings", "method": {"name": "r²SCAN", "program": "dft", "known_error": "In our tests on 74 crystals, 83 quadrupole couplings of various elements lay typically 10% from the measured ones, and within 25% four times in five, though small ones can be far off."}, "notes": ["The gradients are for atoms at rest. Vzz is the tensor's principal value of largest size. A coupling is the size of eQVzz/h, for the isotope's tabulated quadrupole moment Q (Stone, IAEA, INDC(NDS)-0833, 2021). A site's number counts its element's sites in the structure's order."], "caution": "Some of these results are doubtful; see the notes after them.", "structure": {"cell": {"a": 4.295, "c": 53.622}, "sites": [["La", "2a", 0, 0, 0], ["La", "2a", 0, 0, 0.1977], ["La", "2a", 0, 0, 0.3982], ["La", "2a", 0, 0, 0.5985], ["La", "2a", 0, 0, 0.797], ["Cu", "2a", 0, 0, 0.1251], ["Cu", "2a", 0, 0, 0.3233], ["Cu", "2a", 0, 0, 0.5255], ["Cu", "2a", 0, 0, 0.7242], ["Ga", "2a", 0, 0, 0.9225], ["Al", "2a", 0, 0, 0.0799], ["Al", "2a", 0, 0, 0.278], ["Al", "2a", 0, 0, 0.4804], ["Al", "2a", 0, 0, 0.679], ["Al", "2a", 0, 0, 0.8757], ["Al", "4b", 0, 0.5, 0.0488], ["Al", "4b", 0, 0.5, 0.148], ["Al", "4b", 0, 0.5, 0.247], ["Al", "4b", 0, 0.5, 0.3463], ["Al", "4b", 0, 0.5, 0.4502]], "relaxed_in": "r²SCAN", "starting_structure": "a guess, made by putting other elements into another crystal's structure, and relaxing or resizing it with learned potentials"}, "values": {"sites": {"La1": {"Vzz_1e21_V_per_m2": 6.76, "asymmetry": 0.0, "isotope": "139La", "quadrupole_coupling_size_MHz": 33.7, "highest_NQR_line_MHz": 7.21}, "La2": {"Vzz_1e21_V_per_m2": 6.33, "asymmetry": 0.0, "isotope": "139La", "quadrupole_coupling_size_MHz": 31.5, "highest_NQR_line_MHz": 6.76}, "La3": {"Vzz_1e21_V_per_m2": 4.15, "asymmetry": 0.0, "isotope": "139La", "quadrupole_coupling_size_MHz": 20.7, "highest_NQR_line_MHz": 4.43}, "La4": {"Vzz_1e21_V_per_m2": 6.17, "asymmetry": 0.0, "isotope": "139La", "quadrupole_coupling_size_MHz": 30.7, "highest_NQR_line_MHz": 6.58}, "La5": {"Vzz_1e21_V_per_m2": 6.4, "asymmetry": 0.0, "isotope": "139La", "quadrupole_coupling_size_MHz": 31.9, "highest_NQR_line_MHz": 6.83}, "Cu1": {"Vzz_1e21_V_per_m2": 0.53, "asymmetry": 0.0, "Vzz_axis": "along c (towards a neighbouring Al)", "isotope": "63Cu", "quadrupole_coupling_size_MHz": 2.81, "highest_NQR_line_MHz": 1.4}, "Cu2": {"Vzz_1e21_V_per_m2": 0.68, "asymmetry": 0.0, "Vzz_axis": "along c (towards a neighbouring Al)", "isotope": "63Cu", "quadrupole_coupling_size_MHz": 3.63, "highest_NQR_line_MHz": 1.81}, "Cu3": {"Vzz_1e21_V_per_m2": 0.57, "asymmetry": 0.0, "Vzz_axis": "along c (towards a neighbouring Al)", "isotope": "63Cu", "quadrupole_coupling_size_MHz": 3.03, "highest_NQR_line_MHz": 1.52}, "Cu4": {"Vzz_1e21_V_per_m2": 0.77, "asymmetry": 0.0, "Vzz_axis": "along c (towards a neighbouring Al)", "isotope": "63Cu", "quadrupole_coupling_size_MHz": 4.12, "highest_NQR_line_MHz": 2.06}, "Ga": {"Vzz_1e21_V_per_m2": 0.67, "asymmetry": 0.0, "isotope": "69Ga", "quadrupole_coupling_size_MHz": 2.77, "highest_NQR_line_MHz": 1.38}, "Al1": {"Vzz_1e21_V_per_m2": -0.4, "asymmetry": 0.0, "isotope": "27Al", "quadrupole_coupling_size_MHz": 1.42, "highest_NQR_line_MHz": 0.427}, "Al2": {"Vzz_1e21_V_per_m2": -0.27, "asymmetry": 0.0, "isotope": "27Al", "quadrupole_coupling_size_MHz": 0.962, "highest_NQR_line_MHz": 0.288}, "Al3": {"Vzz_1e21_V_per_m2": -0.4, "asymmetry": 0.0, "isotope": "27Al", "quadrupole_coupling_size_MHz": 1.41, "highest_NQR_line_MHz": 0.422}, "Al4": {"Vzz_1e21_V_per_m2": -0.29, "asymmetry": 0.0, "isotope": "27Al", "quadrupole_coupling_size_MHz": 1.02, "highest_NQR_line_MHz": 0.305}, "Al5": {"Vzz_1e21_V_per_m2": 0.5, "asymmetry": 0.0, "isotope": "27Al", "quadrupole_coupling_size_MHz": 1.79, "highest_NQR_line_MHz": 0.537}, "Al6": {"Vzz_1e21_V_per_m2": 1.8, "asymmetry": 0.87, "isotope": "27Al", "quadrupole_coupling_size_MHz": 6.38, "highest_NQR_line_MHz": 1.72}, "Al7": {"Vzz_1e21_V_per_m2": 1.8, "asymmetry": 0.71, "isotope": "27Al", "quadrupole_coupling_size_MHz": 6.39, "highest_NQR_line_MHz": 1.77}, "Al8": {"Vzz_1e21_V_per_m2": 1.77, "asymmetry": 0.71, "isotope": "27Al", "quadrupole_coupling_size_MHz": 6.27, "highest_NQR_line_MHz": 1.74}, "Al9": {"Vzz_1e21_V_per_m2": 1.61, "asymmetry": 0.68, "isotope": "27Al", "quadrupole_coupling_size_MHz": 5.71, "highest_NQR_line_MHz": 1.59}, "Al10": {"Vzz_1e21_V_per_m2": -1.79, "asymmetry": 0.22, "isotope": "27Al", "quadrupole_coupling_size_MHz": 6.34, "highest_NQR_line_MHz": 1.88}}}, "ground_state": {"method": "r²SCAN", "program": "dft", "energy_above_hull_meV_per_atom": 0, "magnetic_order": "none"}, "notes_on_the_results": {"notes": ["At Cu3, a coarser mesh of k-points changes the gradient by 18%.", "At Cu4, a coarser mesh of k-points changes the gradient by 12%.", "By Löwdin's projections, Cu2's d orbitals hold 9.69 electrons, and dxy + dx²−y² − (dxz + dyz)/2 − dz² is −0.01, with z along the axis of Vzz; Cu3's d orbitals hold 9.69 electrons, and dxy + dx²−y² − (dxz + dyz)/2 − dz² is 0.00, with z along the axis of Vzz; Cu4's d orbitals hold 9.69 electrons, and dxy + dx²−y² − (dxz + dyz)/2 − dz² is 0.00, with z along the axis of Vzz. These counts move charge from anions to cations, so they compare only between sites with like neighbours, and to about 0.03 electron. A positive imbalance makes Vzz more positive, but uneven p orbitals, which aren't counted, often outweigh it.", "At La1, La2, La3, La4, La5, Ga, Al1, Al2, Al3, Al4, Al5, Al6, Al7, Al8, Al9 and Al10, a coarser mesh of k-points may change the gradient by up to a quarter, or by 0.04 × 10²¹ V/m² where it is small.", "Where the asymmetry is near 1, Vzz's sign and axis say little."]}, "run_times": {"this_property": ["r²SCAN single point with electric field gradients, 2 runs (25 atoms): 31 s (121 k-points) and 33 s (225 k-points) on 16 vCPUs.", "r²SCAN single point (25 atoms, 225 k-points): 42 s on 16 vCPUs (AMD EPYC).", "Together these used 28 vCPU-minutes."]}}